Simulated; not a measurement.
{"material": "amorphous Ti₄₉Zr₃₇Hf₁₄ oxide", "family": "amorphous high-κ oxides", "design": {"base": "Ti", "second": "Hf", "second_percent": 14, "third": "Zr", "third_percent": 37, "fourth": null, "fourth_percent": 0, "nitrogen": 0}, "nominal_atomic_percent": {"Hf": 4.67, "O": 66.67, "Ti": 16.33, "Zr": 12.33}, "method": "One cell of this glass, which learned potentials quenched from the melt and DFT then relaxed. One cell's values scatter about the glass's. Springs kept the hot anions from pairing. So fast a quench leaves more disorder than a real glass has, and the composition may really crystallise or unmix. VASP then calculated the cells in r²SCAN+rVV10 at one k-point, without spin. A cell counts as relaxed if no force is over 0.15 eV/Å. A learned potential proposes how the ions follow a strain or a field, and directions in which it slides are pinned. That can leave one cell's modulus a fifth too high. The moduli are Voigt's averages, an upper bound. Neighbours are counted within 1.32 times the cation's usual distance to its three nearest anions, and their means are over the cations. The mean bond length averages each kind of bond's median. The formation energy is from the elements' crystals and molecules, whose runs had their own cutoff and k-meshes, with no correction. The electrons' responses are plain r²SCAN's. The spectrum is of independent electrons on a finer mesh, with the empty bands raised by HSE06's shift. Tauc's line is fitted where α is 30,000 to 200,000 per cm, and no gap is given where it ends well below the cells' lowest transitions. The index is at 633 nm, from ε∞ in a finite field, with that spectrum's dispersion.", "check_against_measurements": {"summary": "Against measurements on dense films and bulk glasses of oxides and oxynitrides, this method's mean error, and its root-mean-square error in a change, were: density 1% low and 5% (45 cases); Young's modulus 18% low and 21% (29 cases); index 1% high and 3% (34 cases); dielectric constant κ 3% low and 37% (76 cases); Tauc gap 13% low and 23% (31 cases, and 1 with no value). Over amorphous materials of all sorts, they were 1% high and 2% for 50 bond lengths, and 1% high and 13% for 53 coordination numbers. No formation energy or thermal conductivity was compared.", "properties": {"density": {"bar": "met", "least_change_taken_as_resolved": "12%"}, "Young's modulus": {"bar": "missed, with an error in a change of 21% (23% among films), against a bar of 11% and 64% for predicting no change", "least_change_taken_as_resolved": "26%"}, "refractive index": {"bar": "missed, with an error in a change of 4.1% among films, against a bar of 3.5% and 19% for predicting no change", "least_change_taken_as_resolved": "7%"}, "dielectric constant κ": {"bar": "missed, with an error in a change of 37% (45% among films), against a bar of 15% and 90% for predicting no change", "least_change_taken_as_resolved": "57%"}, "Tauc gap": {"bar": "missed, with an error in a change of 23%, against a bar of 9% and 39% for predicting no change", "least_change_taken_as_resolved": "26%"}, "mean bond length": {"bar": "missed, with an error in a change of 2.7% among films, against a bar of 2% and 22% for predicting no change", "least_change_taken_as_resolved": "4%"}, "mean coordination number": {"bar": "missed, with an error in a change of 13% (15% among films), against a bar of 10% and 69% for predicting no change", "least_change_taken_as_resolved": "17%"}}}, "known_limit": "In the comparison with measurements, five of nine films with much La or Zr had a calculated κ of 1.6 to 1.8 times the measured one, though two of LaLuO₃ had a third too little. So a rise in κ that comes from adding either may not be real.", "atoms_in_the_cell": {"Hf": 4, "O": 68, "Ti": 17, "Zr": 13}, "density_g_per_cm3": 5.398, "youngs_modulus_gpa": 147.728, "mean_coordination": 6.324, "mean_bond_length_angstrom": 2.052, "formation_energy_ev_per_atom": -3.5, "static_dielectric_constant": 30.983, "refractive_index": 2.341, "tauc_gap_ev": 4.195, "bulk_modulus_gpa": 140.017, "shear_modulus_gpa": 55.782, "electronic_dielectric_constant": 5.214, "hse06_gap_between_levels_at_gamma_ev": 4.025, "failures": [], "structure_from_the_learned_potential": {"cubic_cell_side_angstrom": 10.613, "positions_angstrom": {"Hf": [[3.902, 10.285, 5.566], [6.175, 8.372, 4.189], [6.448, 3.231, 0.137], [7.093, 4.401, 3.54]], "O": [[8.081, 4.316, 9.961], [8.135, 6.408, 1.541], [4.181, 10.216, 0.903], [3.447, 3.704, 3.084], [2.996, 0.714, 4.027], [9.168, 2.599, 8.111], [5.674, 1.013, 2.376], [1.645, 6.411, 5.78], [7.697, 9.405, 0.825], [5.838, 9.859, 9.571], [10.22, 0.143, 1.002], [7.046, 5.067, 5.652], [10.339, 2.491, 0.004], [4.104, 5.118, 10.216], [7.703, 3.126, 1.763], [1.584, 3.63, 5.059], [2.294, 8.614, 3.111], [2.136, 1.449, 1.116], [8.273, 0.192, 5.333], [8.519, 2.945, 4.072], [10.081, 7.637, 5.791], [5.679, 10.371, 4.502], [1.978, 9.053, 5.672], [10.388, 5.399, 10.45], [9.912, 4.964, 5.534], [5.943, 4.76, 1.728], [2.962, 9.18, 7.945], [7.156, 2.172, 6.286], [10.502, 9.691, 8.99], [4.413, 8.319, 5.199], [1.743, 7.136, 0.555], [7.89, 0.288, 8.116], [5.17, 0.296, 6.988], [4.102, 7.935, 10.107], [3.95, 2.925, 6.766], [6.823, 1.248, 10.598], [4.167, 6.465, 1.924], [9.742, 8.083, 0.197], [4.022, 0.984, 9.111], [5.855, 3.087, 4.258], [3.213, 6.104, 8.212], [6.479, 6.441, 3.575], [2.27, 0.803, 6.516], [2.452, 3.354, 9.143], [0.502, 4.582, 8.109], [6.027, 5.188, 8.076], [0.862, 7.161, 8.51], [1.787, 6.042, 3.396], [10.512, 9.632, 3.967], [2.021, 4.646, 1.003], [10.449, 7.483, 2.795], [8.37, 0.599, 2.678], [10.304, 2.028, 5.799], [2.019, 9.625, 10.482], [5.613, 8.521, 2.154], [4.081, 5.507, 5.579], [1.361, 1.021, 8.709], [6.037, 2.711, 8.649], [10.369, 10.266, 6.485], [6.376, 6.589, 10.37], [8.117, 8.767, 3.624], [7.945, 7.941, 8.769], [0.355, 1.828, 3.345], [4.538, 2.896, 0.843], [8.925, 5.897, 7.901], [7.394, 8.231, 5.881], [10.221, 4.177, 2.701], [5.284, 7.482, 7.584]], "Ti": [[1.244, 10.099, 7.562], [4.908, 6.454, 9.112], [0.784, 8.213, 9.947], [8.754, 1.404, 6.762], [6.083, 10.439, 1.001], [10.387, 3.495, 4.583], [3.939, 9.72, 9.538], [6.012, 0.876, 8.453], [1.016, 0.79, 10.569], [6.26, 6.662, 1.667], [2.95, 2.087, 8.048], [9.071, 9.077, 5.29], [3.85, 4.672, 1.391], [10.544, 5.958, 6.906], [2.747, 4.859, 4.524], [9.77, 3.713, 9.31], [1.109, 7.771, 4.252]], "Zr": [[3.37, 8.278, 1.487], [9.482, 2.151, 1.968], [0.929, 0.623, 4.803], [8.477, 9.608, 9.542], [7.028, 1.298, 4.108], [1.94, 5.242, 9.563], [9.365, 9.209, 2.136], [0.416, 5.755, 1.824], [3.707, 1.755, 2.339], [5.77, 3.695, 6.675], [3.305, 7.297, 6.603], [7.182, 6.57, 7.027], [8.461, 6.383, 10.134]]}}, "structure_relaxed_by_dft": {"cubic_cell_side_angstrom": 10.536, "positions_angstrom": {"Hf": [[3.832, 10.247, 5.351], [6.078, 8.406, 4.103], [6.464, 2.937, 0.508], [7.476, 4.691, 3.512]], "O": [[7.97, 4.172, 10.238], [8.025, 6.185, 1.736], [4.204, 10.3, 1.089], [3.505, 3.563, 3.033], [2.854, 0.783, 3.852], [8.808, 2.923, 7.83], [5.796, 1.362, 2.066], [1.421, 6.677, 5.805], [7.626, 9.117, 0.84], [6.065, 10.075, 9.564], [9.997, 10.523, 0.849], [7.25, 5.323, 5.574], [10.17, 2.347, 10.328], [4.01, 5.172, 10.146], [7.736, 2.957, 2.261], [1.627, 3.457, 4.971], [2.396, 8.535, 2.972], [1.945, 1.446, 1.019], [8.145, 0.277, 5.24], [8.439, 2.904, 4.697], [9.341, 7.475, 6.311], [5.547, 10.464, 4.228], [1.969, 9.157, 5.443], [10.291, 5.26, 10.467], [9.963, 4.925, 5.623], [5.915, 4.637, 1.743], [2.741, 8.922, 7.846], [6.723, 2.125, 6.348], [10.46, 9.617, 8.942], [4.323, 8.239, 5.096], [1.808, 6.986, 0.476], [7.856, 0.486, 7.936], [5.074, 10.261, 6.944], [4.231, 8.018, 9.903], [4.4, 2.519, 6.893], [7.566, 1.123, 0.279], [4.142, 6.435, 1.815], [9.736, 7.879, 0.319], [4.005, 0.744, 8.869], [5.988, 3.445, 4.212], [3.202, 6.037, 8.095], [6.286, 6.456, 3.574], [2.311, 0.803, 6.417], [2.578, 3.33, 8.993], [0.472, 4.476, 8.103], [5.983, 5.333, 7.831], [0.817, 6.981, 8.503], [1.846, 5.91, 3.419], [10.437, 9.467, 3.957], [1.978, 4.494, 1.045], [10.43, 7.356, 2.801], [8.288, 0.422, 2.713], [10.373, 1.954, 5.868], [1.896, 9.483, 0.076], [5.553, 8.509, 2.065], [4.027, 5.277, 5.576], [1.339, 1.007, 8.573], [6.065, 2.54, 9.091], [10.277, 10.072, 6.392], [6.33, 6.528, 10.321], [8.085, 8.522, 3.704], [7.933, 8.018, 8.801], [0.135, 1.83, 3.248], [4.382, 2.894, 0.694], [8.807, 5.697, 8.185], [7.084, 8.464, 5.906], [9.779, 4.383, 2.96], [5.188, 7.728, 7.654]], "Ti": [[1.21, 10.013, 7.446], [4.885, 6.326, 9.026], [0.765, 8.098, 9.917], [8.611, 1.657, 6.555], [6.149, 10.311, 0.972], [10.265, 3.459, 4.637], [4.541, 9.368, 8.614], [5.921, 1.269, 7.909], [0.972, 0.606, 10.358], [6.07, 6.559, 1.676], [2.982, 1.971, 7.985], [8.846, 9.082, 5.381], [3.841, 4.569, 1.379], [10.41, 5.964, 7.024], [2.776, 4.622, 4.348], [9.533, 3.732, 9.222], [1.228, 7.822, 4.076]], "Zr": [[3.393, 8.342, 1.227], [9.351, 1.86, 1.692], [0.902, 0.624, 4.698], [8.371, 9.85, 9.523], [6.98, 1.508, 3.923], [1.895, 5.157, 9.508], [9.26, 9.01, 2.156], [0.41, 5.611, 1.858], [3.639, 1.526, 2.07], [5.668, 4.044, 6.181], [3.19, 7.257, 6.532], [7.356, 6.819, 7.075], [8.376, 6.355, 10.186]]}}, "run_times": ["melt and quench on the learned potential PET-MAD-S 1.6 (with VASP's single points, to correct its pressure), 6 runs (99 to 102 atoms): 6,133 to 7,364 s each on 4 vCPUs (AMD EPYC, Intel Xeon).", "r²SCAN+rVV10 relaxation in VASP, 6 runs (99 to 102 atoms): 441 to 1,851 s each on 16 vCPUs (AMD EPYC).", "r²SCAN response to a field in VASP, 4 runs (99 to 102 atoms): 1,645 to 2,936 s each on 16 vCPUs (AMD EPYC).", "r²SCAN+rVV10 force constants in VASP, 4 runs (99 to 102 atoms): 589 to 984 s each on 16 vCPUs (AMD EPYC, Intel Xeon).", "r²SCAN+rVV10 elastic constants in VASP, 6 runs (99 to 102 atoms): 1,092 to 1,875 s each on 16 vCPUs (AMD EPYC).", "HSE06 levels in VASP, 4 runs (99 to 102 atoms): 344 to 406 s each on 16 vCPUs (AMD EPYC).", "r²SCAN optical spectrum in VASP, 4 runs (99 to 102 atoms): 847 to 1,215 s each on 16 vCPUs (AMD EPYC)."]}